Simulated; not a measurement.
{"title": "H• breaking the last Ge–Ge back bond of (*Ge)GeCl₃, on Ge(100)-(2×1), with one Cl on each dimer atom (after 2 Cl₂)", "sort": "a radical's attack on the last back bond", "process": "chemical etching, by neutral molecules or atoms in a vacuum, with no ions, light or solvent", "equation": "(*Ge)GeCl₃ + H(g) → *Ge• + GeHCl₃(g)", "notation": "A star marks an atom that is bound to the rest of the solid, a dot a dangling bond, and (g) one molecule or atom in the gas.", "surface": "Ge(100)-(2×1), with one Cl on each dimer atom. The surface had already been through (*Ge)₂(*GeCl)GeCl + Cl₂(g) → (*Ge)₂GeCl₂ + *GeCl₂. Then came (*Ge)₂GeCl₂ + Cl₂(g) → (*Ge)GeCl₃ + *GeCl. Each earlier step gave the lowest such product that a search found, whatever its barrier.", "molecules": ["H, hydrogen atom"], "series": [{"series": "A radical breaks one of a surface atom's bonds (the surface: Ge(100)-(2×1), with one Cl on each dimer atom; the site: 1; the bond: to *Ge (a back bond); the atom's end groups: Cl₃; the atom's bonds to the solid: 1; the atom that the radical attacks: the reacting one; the earlier steps: 2 × Cl₂)", "what_changes": "the etchant", "here": "H"}, {"series": "A radical breaks one of a surface atom's bonds (the etchant: H; the atom's end groups: Cl₃; the atom's bonds to the solid: 1; the atom that the radical attacks: the reacting one; the earlier steps: 2 × Cl₂; the kind of bond: one to the solid)", "what_changes": "the surface and its site", "here": "Ge(100)-(2×1), with one Cl on each dimer atom; site 1; (*Ge)GeCl₃; bond to *Ge (a back bond)"}, {"series": "A radical breaks one of a surface atom's bonds (the etchant: H; the surface: Ge(100)-(2×1), with one Cl on each dimer atom; the site: 1; the atom's end groups at first: Cl; the atom that the radical attacks: the reacting one; the kind of bond: one to the solid; the earlier steps' gas: Cl₂)", "what_changes": "the number of earlier steps on that atom, and where an atom has unlike bonds the one that breaks", "here": "2, (*Ge)GeCl₃, bond to *Ge (a back bond)"}, {"series": "A radical breaks one of a surface atom's bonds (the etchant: H; the surface: Ge(100)-(2×1), with one X on each dimer atom; the site: 1; the bond: to *Ge (a back bond); the atom's end groups: X₃; the atom's bonds to the solid: 1; the atom that the radical attacks: the reacting one; the earlier steps: 2 × X₂)", "what_changes": "the halogen X", "here": "Cl"}], "method": {"slab": "The slab was cut from the bulk crystal, with 7 atomic layers and an H-capped back. The lowest 2 layers and their H are held. For this record DFT relaxed all but the 32 held atoms of the slab's 84 (Ge₅₆H₁₆Cl₁₂), in a periodic cell of 11.31 by 11.31 Å at 90° (1.28 nm²) that is 27.5 Å high.", "dft": "Plane-wave PAW DFT, with a cutoff of 510 eV (around which the plane waves fade out), a 2×2 mesh of k-points shifted from Γ by 0.5 and 0.5 of a step, Gaussian smearing of 0.01 eV and a dipole correction. Each gas is one molecule in a box, at the same cutoff. Structures were converged on r²SCAN+rVV10's own forces, to 0.03 eV/Å unless a doubt says otherwise, by our optimiser, in which a learned potential only chooses the next point. Each energy is then a single point with a search for lower electronic states, magnetic ones included. The values in HSE06-D3(BJ), rev-vdW-DF2 and RPBE are such single points on r²SCAN+rVV10's structures, and not those methods' own minima or saddles. RPBE has no dispersion term, so can put a state that dispersion binds, as it does a large adsorbed molecule, far too high.", "search": "Paths were searched with the potential PET-MAD (PET-MAD-S 1.6, learned from r²SCAN without spin), with D3(BJ) added. From 1 choice of reacting atoms it relaxed 80 poses with the bonds half made, tried to climb from 0 of them to saddles, and drove the bonds from 26 other starts, and found 0 paths. One of the lowest paths was then tried in DFT. Each saddle has a negative curvature in DFT, and was followed down on both sides. A lower path, or another reaction altogether, may exist. Any barrier between the gas and the path's start wasn't searched for in DFT. Beside those counts, a second search from 20 new starts, with another learned potential, offered DFT two further paths. The path that is given came from it. Paths that begin after some other reaction were refused. The lowest product was also sought by a second search, from new starts. In a further try DFT led the etchant to the bond along 5 open lines, which PET-MAD had helped to choose. On a line, one of the etchant's atoms was held near points 0.2 Å apart while the rest relaxed roughly, and was then let go. Saddles were sought freely from the humps of any line that ended as asked. Of 5 starts, none gave the step's new bonds with no other change, and 5 took the etchant to another atom or bond.", "clusters": "A value “on a cluster” is the slab's in HSE06-D3(BJ), plus the named method's less HSE06-D3(BJ)'s on H10Cl3Ge5, which is cut from each structure around the reacting atoms, with H on its 9 cut bonds. A gas is its own cluster. Those runs are the DFT code's, all-electron and scalar-relativistic, with the functionals in x2c-TZVPPall with added diffuse functions, and with no counterpoise correction. CCSD(T) is on restricted Hartree–Fock orbitals, with a frozen core and frozen natural orbitals, in x2c-TZVPPall, and MP2 adds the step to x2c-QZVPPall with diffuse functions, without extrapolating. Whatever the cluster leaves out, such as most of a molecule's binding by dispersion, stays the hybrid's. As a test of the cut, the change from r²SCAN+rVV10 to HSE06-D3(BJ) in the barrier differs by 0.00 eV between cluster and slab, or 1% of that value.", "zero_point_terms": "They are harmonic, from the vibrations of 9 atoms at and around the reacting bonds, with all the others held.", "warnings": "The optimiser's points go through the program's interface for dynamics, which can warn of a trajectory's energy whenever the search jumps to an unrelated structure. A real change of electronic state at a given structure shows against its single point, and is then listed as a doubt."}, "known_errors": ["For five abstractions of H from silanes and germane by H or Br atoms in the gas, whose measured activation energies are 0.03 to 0.22 eV, r²SCAN+rVV10 and HSE06-D3(BJ) gave no barrier, and CCSD(T) on r²SCAN+rVV10's paths was 67% too low, so all missed our mark. The highest step of one atom's removal didn't predict the measured activation energies of eight whole etches of Si and SiO₂, and missed our mark. Three of those, all by halogens or their atoms, had a stage for which no path to a stable product was found, and the other five were off by 0.8 eV on average (about 80%).", "In a random 44 steps with a whole barrier, a harder search from another seed moved that by a mean 0.04 eV (3%), and lowered no highest saddle by over 0.05 eV, but in two it found only a barrier 0.3 or 0.5 eV (5 or 48%) higher. Of eight with a partial or stray path, it lowered one by 1.05 eV (75% of those barriers' mean). Of 11 with no barrier, it gave a saddle in one. ", "Energies are electronic ones, extrapolated to no smearing, with no zero-point, thermal or entropy terms and no spin–orbit coupling. They hold for this slab and coverage, and the slab's size wasn't varied for this case.", "A surface that earlier steps prepared may not be in its lowest form. ", "The earlier steps leave the group in a pit, where its neighbours' new atoms can press on it, and its leaving relieves that strain. ", "A radical's barrier depends on the side from which it comes, and even a harder search can miss the best side. "], "doubts": ["Semilocal DFT spreads an unpaired electron too widely, which usually lowers a radical's barriers, and can remove them.", "Some of these results are doubtful; see the notes after them."], "reacting_bonds": {"mechanism_searched": "The radical binds to the reacting Ge atom, and the bond parts. An attack on the bond's other atom is another step.", "site_and_mechanism": "directly", "bonds_to_form": ["Ge49–H85"], "bonds_to_break": ["Ge49–Ge42"]}, "outcome": "One saddle was found on the path. The step's largest rise is from the path's end to the products apart.", "values": [{"quantity": "barrier", "definition": "The energy of the saddle less that of the path's start. That minimum lies above the reactants apart in ωB97M-V on a cluster, so there the rise from the gas is larger.", "eV": {"r²SCAN+rVV10": 0.23, "CCSD(T) on a cluster": 0.46, "HSE06-D3(BJ)": 0.32, "rev-vdW-DF2": 0.16, "RPBE": 0.33, "ωB97M-V on a cluster": 0.42}, "agreement": "The slab's 3 methods with dispersion span 0.16 eV, or 70% of r²SCAN+rVV10's value.", "zero_point_term_to_add_eV": {"r²SCAN+rVV10": 0.02}}, {"quantity": "saddle's energy from the gas", "definition": "The energy of the saddle less that of the reactants apart. It's negative where the saddle lies below the gas's level.", "eV": {"r²SCAN+rVV10": 0.17, "CCSD(T) on a cluster": 0.44, "HSE06-D3(BJ)": 0.3, "rev-vdW-DF2": 0.1, "RPBE": 0.41, "ωB97M-V on a cluster": 0.45}, "agreement": "The slab's 3 methods with dispersion agree on the sign, and span 0.20 eV, or 118% of r²SCAN+rVV10's value. RPBE, without dispersion, has the same sign as r²SCAN+rVV10.", "zero_point_term_to_add_eV": {"r²SCAN+rVV10": 0.05}}, {"quantity": "reverse barrier", "definition": "The energy of the saddle less that of the path's end.", "eV": {"r²SCAN+rVV10": 3.28, "CCSD(T) on a cluster": null, "HSE06-D3(BJ)": 3.35, "rev-vdW-DF2": 3.27, "RPBE": 4.71, "ωB97M-V on a cluster": null}, "agreement": "The slab's 3 methods with dispersion span 0.08 eV, or 2% of r²SCAN+rVV10's value.", "zero_point_term_to_add_eV": {"r²SCAN+rVV10": -0.15}}, {"quantity": "largest rise", "definition": "Each method's own largest rise from one state to a later one, between the reactants and the products, among the states that it calculated. In r²SCAN+rVV10 it's from the path's end to the products apart.", "eV": {"r²SCAN+rVV10": 0.32, "CCSD(T) on a cluster": null, "HSE06-D3(BJ)": 0.41, "rev-vdW-DF2": 0.31, "RPBE": 0.41, "ωB97M-V on a cluster": null}, "agreement": "The slab's 3 methods with dispersion span 0.10 eV, or 31% of r²SCAN+rVV10's value.", "zero_point_term_to_add_eV": {"r²SCAN+rVV10": -0.01}}, {"quantity": "adsorption energy", "definition": "The energy of the path's start less that of the reactants apart. It's negative where the gas binds, before it reacts. Only places near the reacting sites were searched.", "eV": {"r²SCAN+rVV10": -0.06, "CCSD(T) on a cluster": -0.01, "HSE06-D3(BJ)": -0.02, "rev-vdW-DF2": -0.06, "RPBE": 0.08, "ωB97M-V on a cluster": 0.03}, "agreement": "The slab's 3 methods with dispersion agree on the sign, and span 0.04 eV. RPBE, without dispersion, has the opposite sign to r²SCAN+rVV10. ωB97M-V on a cluster has the opposite sign to r²SCAN+rVV10.", "zero_point_term_to_add_eV": {"r²SCAN+rVV10": 0.03}}, {"quantity": "reaction energy", "definition": "The energy of the products apart less that of the reactants apart. It's negative where the step releases energy. The surface after was relaxed from this path's end, and may not be in its lowest form.", "eV": {"r²SCAN+rVV10": -2.79, "CCSD(T) on a cluster": null, "HSE06-D3(BJ)": -2.65, "rev-vdW-DF2": -2.86, "RPBE": -4.51, "ωB97M-V on a cluster": null}, "agreement": "The slab's 3 methods with dispersion agree on the sign, and span 0.21 eV, or 8% of r²SCAN+rVV10's value. RPBE, without dispersion, has the same sign as r²SCAN+rVV10.", "zero_point_term_to_add_eV": {"r²SCAN+rVV10": 0.2}}, {"quantity": "reaction energy before anything leaves", "definition": "The energy of the path's end less that of the reactants apart.", "eV": {"r²SCAN+rVV10": -3.11, "CCSD(T) on a cluster": null, "HSE06-D3(BJ)": -3.05, "rev-vdW-DF2": -3.17, "RPBE": -4.3, "ωB97M-V on a cluster": null}, "agreement": "The slab's 3 methods with dispersion agree on the sign, and span 0.12 eV, or 4% of r²SCAN+rVV10's value. RPBE, without dispersion, has the same sign as r²SCAN+rVV10.", "zero_point_term_to_add_eV": {"r²SCAN+rVV10": 0.2}}, {"quantity": "desorption energy of what leaves", "definition": "The energy of the products apart less that of the path's end. It includes the surface's relaxation afterwards, and no barrier to it was searched for.", "eV": {"r²SCAN+rVV10": 0.32, "CCSD(T) on a cluster": null, "HSE06-D3(BJ)": 0.41, "rev-vdW-DF2": 0.31, "RPBE": -0.21, "ωB97M-V on a cluster": null}, "agreement": "The slab's 3 methods with dispersion agree on the sign, and span 0.10 eV, or 31% of r²SCAN+rVV10's value. RPBE, without dispersion, has the opposite sign to r²SCAN+rVV10.", "zero_point_term_to_add_eV": {"r²SCAN+rVV10": -0.01}}], "rate_constants": {"about": "log₁₀ of rates in s⁻¹ over one saddle at one site, by harmonic transition-state theory. Each takes its method's energies, and r²SCAN+rVV10's quantum vibrations of the atoms that the zero-point terms cover, with those under 50 cm⁻¹ raised to that. The spread is that of the methods with dispersion. It isn't the whole error, since tunnelling, other paths, anharmonic motion and the other atoms' entropy are left out. None is given where a barrier is too low for the theory, or from a molecule that the method binds by under 3kT. They haven't been checked against measurements, and aren't rates of growth or etching.", "tables": [{"of": "From the gas over the saddle. It's for a free site and an ideal gas at 1 Torr, and holds while adsorbed molecules mostly desorb again. None is given where they would mostly fill the site.", "rates": [{"celsius": 25, "log10_per_second": {"r²SCAN+rVV10": 1.7, "CCSD(T) on a cluster": -3.0, "HSE06-D3(BJ)": -0.5, "rev-vdW-DF2": 2.8, "RPBE": -2.3, "ωB97M-V on a cluster": -3.0}, "spread_in_decades": 5.8}, {"celsius": 250, "log10_per_second": {"r²SCAN+rVV10": 3.2, "CCSD(T) on a cluster": 0.5, "HSE06-D3(BJ)": 1.9, "rev-vdW-DF2": 3.8, "RPBE": 0.9, "ωB97M-V on a cluster": 0.5}, "spread_in_decades": 3.3}, {"celsius": 600, "log10_per_second": {"r²SCAN+rVV10": 4.0, "CCSD(T) on a cluster": 2.4, "HSE06-D3(BJ)": 3.2, "rev-vdW-DF2": 4.3, "RPBE": 2.6, "ωB97M-V on a cluster": 2.3}, "spread_in_decades": 2.0}]}, {"of": "Backwards from the path's end over the saddle. The molecule can desorb instead, so this doesn't rank gases by how readily they react.", "rates": [{"celsius": 25, "log10_per_second": {"r²SCAN+rVV10": -41.2, "HSE06-D3(BJ)": -42.4, "rev-vdW-DF2": -41.0, "RPBE": null}, "spread_in_decades": 1.4}, {"celsius": 250, "log10_per_second": {"r²SCAN+rVV10": -18.3, "HSE06-D3(BJ)": -19.0, "rev-vdW-DF2": -18.1, "RPBE": null}, "spread_in_decades": 0.9}, {"celsius": 600, "log10_per_second": {"r²SCAN+rVV10": -6.0, "HSE06-D3(BJ)": -6.4, "rev-vdW-DF2": -5.9, "RPBE": null}, "spread_in_decades": 0.5}]}]}, "notes": ["A separate search over sites and conformers found no product of this equation alone that lies more than 0.05 eV below this path's.", "CCSD(T) on a cluster gave no energy for the path's end and the surface after the step. A closed shell or a doublet on the cluster can't stand for the slab's spin.", "ωB97M-V on a cluster gave no energy for the path's end and the surface after the step. A closed shell or a doublet on the cluster can't stand for the slab's spin."], "states": {"about": "All of these are r²SCAN+rVV10's, unless a key names another method. An atom's number is its place in the cell, and a bonded neighbour is any atom within about 1.3 times the sum of the covalent radii, which at a saddle can be a mere contact. Energies count from the surface before the step, with any arriving gas far away. An imaginary wavenumber is from DFT's curvature along a direction that the optimiser's model gave, so its size is a lower limit. Stiff vibrations are the harmonic ones above 1300 cm⁻¹, of the atoms around the reacting bonds alone. Bader's charges are left out where their basins were doubtful, and on a slab with covalent bonds between like atoms, where their signs can mislead. Löwdin's are on another scale, and are too positive by the electrons that their orbitals miss, as their mean shows. Atoms' moments are Hirshfeld's. A slab's gap and edges are those of the whole thin slab at its k-points, surface states and underside included, so they aren't the material's own. Those points omit Γ, so they can overstate even the slab's gap, and serve only to compare states. Where a molecule has no bound empty level, its LUMO is a state of its box. The dipole is the whole cell's, and is positive where its positive end is on top.", "in_order": [{"state": "the surface before the step", "is": "a minimum", "lengths_Å": {"Ge49–Ge42": 2.56}, "bonded_neighbours_Å": {"Ge42": "Ge50 2.49, Ge37 2.52, Ge34 2.54, Ge49 2.56", "Ge49": "Cl83 2.16, Cl73 2.19, Cl81 2.19, Ge42 2.56"}, "loewdin_charges_e": {"Ge42": 0.05, "Ge49": 0.73, "mean of all atoms": 0.03}, "gap_eV": {"r²SCAN+rVV10": 1.32, "HSE06-D3(BJ)": 1.73}, "band_edges_from_the_vacuum_eV": {"r²SCAN+rVV10": {"highest_filled": -6.62, "lowest_empty": -5.3}, "HSE06-D3(BJ)": {"highest_filled": -6.87, "lowest_empty": -5.14}}, "dipole_e_Å": -1.26}, {"state": "the arriving gas", "is": "an atom of H", "bonded_neighbours_Å": {"H85": "none"}, "loewdin_charges_e": {"H85": 0.0, "mean of all atoms": 0.0}, "moments_muB": {"molecule": 1.0, "H85": 1.0}}, {"state": "the path's start", "is": "a minimum", "energy_eV": -0.06, "lengths_Å": {"Ge49–H85": 3.4, "Ge49–Ge42": 2.56}, "bonded_neighbours_Å": {"Ge42": "Ge50 2.48, Ge37 2.52, Ge34 2.54, Ge49 2.56", "Ge49": "Cl83 2.16, Cl81 2.19, Cl73 2.19, Ge42 2.56", "H85": "none"}, "loewdin_charges_e": {"Ge42": 0.05, "Ge49": 0.73, "H85": -0.01, "mean of all atoms": 0.03}, "moments_muB": {"cell": 1.0, "H85": 0.91}, "gap_eV": {"r²SCAN+rVV10": 1.33, "HSE06-D3(BJ)": 1.74}, "dipole_e_Å": -1.27}, {"state": "the saddle", "is": "a saddle", "energy_eV": 0.17, "lengths_Å": {"Ge49–H85": 2.03, "Ge49–Ge42": 2.59}, "angles_deg": {"Ge42–Ge49–H85": 129}, "imaginary_wavenumber_per_cm": 253, "bonded_neighbours_Å": {"Ge42": "Ge50 2.48, Ge37 2.52, Ge34 2.55, Ge49 2.59", "Ge49": "Cl83 2.16, Cl81 2.24, Cl73 2.24, Ge42 2.59", "H85": "none"}, "loewdin_charges_e": {"Ge42": 0.06, "Ge49": 0.69, "H85": 0.06, "mean of all atoms": 0.03}, "moments_muB": {"cell": 1.0, "H85": 0.57, "Cl73": 0.12, "Cl81": 0.12}, "gap_eV": {"r²SCAN+rVV10": 1.2, "HSE06-D3(BJ)": 1.62}, "dipole_e_Å": -1.16}, {"state": "the path's end", "is": "a minimum", "energy_eV": -3.11, "lengths_Å": {"Ge49–H85": 1.51, "Ge49–Ge42": 6.49}, "stiff_vibrations_per_cm": [2197], "bonded_neighbours_Å": {"Ge42": "Ge37 2.45, Ge50 2.45, Ge34 2.46", "Ge49": "H85 1.51, Cl81 2.12, Cl83 2.13, Cl73 2.13", "H85": "Ge49 1.51"}, "loewdin_charges_e": {"Ge42": 0.06, "Ge49": 0.95, "H85": -0.02, "mean of all atoms": 0.03}, "moments_muB": {"cell": -1.0, "Ge42": -0.44}, "gap_eV": {"r²SCAN+rVV10": 0.71, "HSE06-D3(BJ)": 1.03}, "dipole_e_Å": -0.86}, {"state": "the surface after the step", "is": "a minimum", "bonded_neighbours_Å": {"Ge42": "Ge37 2.44, Ge50 2.45, Ge34 2.46"}, "loewdin_charges_e": {"Ge42": 0.05, "mean of all atoms": 0.03}, "moments_muB": {"cell": -1.0, "Ge42": -0.44}, "gap_eV": {"r²SCAN+rVV10": 0.72, "HSE06-D3(BJ)": 1.04}, "band_edges_from_the_vacuum_eV": {"r²SCAN+rVV10": {"highest_filled": -6.16, "lowest_empty": -5.44}, "HSE06-D3(BJ)": {"highest_filled": -6.36, "lowest_empty": -5.33}}, "dipole_e_Å": -1.13}, {"state": "the leaving gas", "is": "a molecule of GeHCl₃", "lengths_Å": {"Ge49–H85": 1.51}, "stiff_vibrations_per_cm": [2197], "bonded_neighbours_Å": {"Ge49": "H85 1.51, Cl73 2.13, Cl83 2.13, Cl81 2.13", "H85": "Ge49 1.51"}, "loewdin_charges_e": {"Ge49": 0.97, "H85": -0.02, "mean of all atoms": 0.06}, "homo_lumo_gap_eV": {"r²SCAN+rVV10": 5.89, "HSE06-D3(BJ)": 6.88}}]}, "structures": {"about": "Positions in Å of the reacting groups and the atoms that hold them, with the vacuum along +z. The minima and saddles are r²SCAN+rVV10's. The slab is periodic in its plane, so two bonded atoms may be printed a cell apart.", "the path's start": "Ge34 5.71 8.43 12.85; Ge37 8.44 5.68 12.65; Ge42 7.23 7.06 14.36; Ge49 6.53 6.53 16.77; Ge50 9.28 8.07 15.34; Cl73 6.11 8.67 16.99; Cl81 8.45 5.99 17.67; Cl83 5.22 5.77 18.31; H85 7.40 8.08 19.67", "the saddle": "Ge34 5.71 8.42 12.86; Ge37 8.43 5.67 12.65; Ge42 7.23 7.05 14.38; Ge49 6.62 6.60 16.86; Ge50 9.30 8.06 15.31; Cl73 5.95 8.74 16.80; Cl81 8.56 5.78 17.59; Cl83 5.24 5.79 18.31; H85 7.21 7.60 18.53", "the path's end": "Ge34 5.70 8.46 12.69; Ge37 8.47 5.65 12.50; Ge42 7.10 6.95 14.05; Ge49 6.51 5.04 20.23; Ge50 8.99 7.89 15.30; Cl73 5.51 6.33 18.87; Cl81 8.61 5.22 19.92; Cl83 5.93 3.03 19.81; H85 6.15 5.40 21.65"}, "notes_on_the_results": {"doubts": ["The layer is crowded, with a Cl of the reacting atom 3.14 Å from another atom's, and the energies include that strain or its relief."]}, "run_times": ["search for the lowest product with the learned potential PET-MAD and D3(BJ), 3 runs (82 to 85 atoms): 147 to 235 s each on 16 vCPUs (AMD EPYC).", "r²SCAN+rVV10 relaxation, with the learned potential PET-MAD choosing the steps, 9 runs (80 to 85 atoms): 44 to 912 s each on 16 vCPUs (AMD EPYC, Intel Xeon).", "r²SCAN+rVV10 single point, with a search for lower electronic states, 12 runs (80 to 85 atoms): 86 to 462 s each on 16 vCPUs (AMD EPYC, Intel Xeon 6975P-C).", "r²SCAN+rVV10 relaxation of a molecule in the DFT code, with the learned potential PET-MAD choosing the steps, 4 runs (1 to 5 atoms): 10 to 36 s each on 8 vCPUs (AMD EPYC, Intel Xeon).", "r²SCAN+rVV10 single point of a molecule in the DFT code, with a search for lower electronic states, 4 runs (1 to 5 atoms): 13 to 39 s each on 8 vCPUs (AMD EPYC, Intel Xeon).", "relaxations with the learned potential PET-MAD and D3(BJ) (84 atoms): 212 s on 8 vCPUs (AMD EPYC).", "search for the step's paths with the learned potential PET-MAD and D3(BJ) (85 atoms): 525 s on 16 vCPUs (Intel Xeon).", "starts for a second search with the learned potential PET-MAD and D3(BJ) (85 atoms): 291 s on 8 vCPUs (AMD EPYC).", "searches for saddles and their ends with a learned potential, and not DFT (85 atoms): 32 s on one shared H100.", "single points on a second search's paths with the learned potential PET-MAD and D3(BJ) (85 atoms): 192 s on 4 vCPUs (AMD EPYC).", "r²SCAN+rVV10 search for saddles and their ends in the DFT code, with the learned potential PET-MAD choosing the steps (85 atoms): 4,410 s on 16 vCPUs (AMD EPYC).", "first guesses at the step's saddles with the learned potential PET-MAD and D3(BJ) (85 atoms): 263 s on 16 vCPUs (AMD EPYC).", "relaxations with a learned potential, and not DFT (80 atoms): 4 s on one shared H100.", "checks of the proposed structures with the learned potential PET-MAD and D3(BJ) (85 atoms): 47 s on 8 vCPUs (Intel Xeon).", "rev-vdW-DF2 single point of a molecule in the DFT code, with a search for lower electronic states, 2 runs (1 to 5 atoms): 11 to 17 s each on 8 vCPUs (AMD EPYC, Intel Xeon).", "RPBE single point of a molecule in the DFT code, with a search for lower electronic states, 2 runs (1 to 5 atoms): 8 to 12 s each on 8 vCPUs (AMD EPYC, Intel Xeon).", "HSE06-D3(BJ) single point of a molecule in the DFT code, with a search for lower electronic states, 2 runs (1 to 5 atoms): 8 to 29 s each on 8 vCPUs (AMD EPYC, Intel Xeon).", "rev-vdW-DF2 single point, with a search for lower electronic states (84 atoms): 186 s on 16 vCPUs (AMD EPYC).", "RPBE single point, with a search for lower electronic states (84 atoms): 84 s on 16 vCPUs (AMD EPYC).", "HSE06-D3(BJ) single point, with a search for lower electronic states (84 atoms): 19 s on one H200.", "rev-vdW-DF2 single points on 4 structures in the DFT code, with a search for lower electronic states (85 atoms): 633 s on 16 vCPUs (Intel Xeon).", "RPBE single points on 4 structures in the DFT code, with a search for lower electronic states (85 atoms): 588 s on 16 vCPUs (AMD EPYC).", "HSE06-D3(BJ) single points on 4 structures in the DFT code, with a search for lower electronic states (85 atoms): 75 s on one H200.", "r²SCAN+rVV10 force constants by finite differences in the DFT code, 5 runs (80 to 85 atoms): 1,030 to 2,534 s each on 16 vCPUs (AMD EPYC).", "r²SCAN+rVV10 force constants by finite differences in the DFT code, 2 runs (1 to 5 atoms): 29 to 116 s each on 8 vCPUs (AMD EPYC, Intel Xeon).", "search for open lines to the bond with the learned potential PET-MAD and D3(BJ) (85 atoms): 426 s on 16 vCPUs (Intel Xeon).", "r²SCAN+rVV10 search for a direct attack in the DFT code, with the learned potential PET-MAD choosing the steps, 5 runs (85 atoms): 978 to 2,348 s each on 16 vCPUs (Intel Xeon).", "single points of a molecule or a capped cluster in HSE06-D3(BJ), ωB97M-V, r²SCAN+rVV10, in a triple-zeta basis, in the DFT code, 5 runs (1 to 18 atoms): 4 to 74 s each on 8 vCPUs (AMD EPYC, Intel Xeon).", "CCSD(T) of a molecule or a capped cluster in a triple-zeta basis, with MP2 in a quadruple-zeta one, in the DFT code, 3 runs (17 to 18 atoms): 194 to 364 s each on 32 vCPUs (AMD EPYC, Intel Xeon).", "CCSD(T) of a molecule or a capped cluster in a triple-zeta basis, with MP2 in a quadruple-zeta one, in the DFT code, 2 runs (1 to 5 atoms): 3 to 18 s each on 8 vCPUs (AMD EPYC, Intel Xeon)."]}